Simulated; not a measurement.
{"formula": "Cu(C4H4N2)(SCN)", "space_group": "P2_1", "property": "Bader charges", "method": {"name": "r²SCAN+rVV10, with Bader's analysis of the density", "program": "our DFT code", "known_error": "In our tests on over 100 crystals, our DFT code's and VASP's mean charges of an element differed by 0.01 e in the median, and by about 0.3 e at most, in perchlorates, where our DFT code's match a calculation with all the electrons."}, "notes": ["Sites are numbered by element in the order of the structure's list, and are given only where an element's atoms differ by 0.05 e or more.", "A Bader charge is not an oxidation state: in a salt it's usually smaller, and in an alloy it also counts how the atoms share the space.", "Our own script averages the atoms' charges, and gives any maximum of the density on a bond between two like atoms of a non-metal or metalloid to those atoms.", "The remaining notes are on the crystal's structure and ground state.", "r²SCAN+rVV10 puts Cu's and Ag's filled d levels too high, so such a compound's gap is typically 0.6 to 1.1 eV too narrow, and can close."], "values": {"mean_charges_e": {"Cu": 0.72, "C": 0.31, "N": -0.95, "H": 0.11, "S": 0.13}, "charges_of_unlike_sites_e": {"C1": 0.53, "C2": -0.01, "C3": 0.54, "C4": -0.01, "C5": 0.51, "N1": -0.69, "N2": -0.76, "N3": -1.4}, "mean_basin_volumes_Å3": {"Cu": 13.8, "C": 10.4, "N": 14.8, "H": 5.7, "S": 23.7}}, "structure": {"cell": {"a": 3.695, "b": 10.457, "c": 8.198, "beta": 98.17}, "sites": [["Cu", "2a", 0.2016, 0, 0.0967], ["C", "2a", 0.1078, 0.8489, 0.5483], ["C", "2a", 0.194, 0.7192, 0.5462], ["C", "2a", 0.2881, 0.2895, 0.0848], ["C", "2a", 0.3052, 0.6728, 0.404], ["C", "2a", 0.3201, 0.7581, 0.2753], ["N", "2a", 0.1264, 0.928, 0.4229], ["N", "2a", 0.2335, 0.8818, 0.2854], ["N", "2a", 0.2443, 0.1789, 0.097], ["H", "2a", 0.019, 0.893, 0.6557], ["H", "2a", 0.1707, 0.6583, 0.6508], ["H", "2a", 0.3812, 0.5738, 0.3914], ["H", "2a", 0.403, 0.7285, 0.1595], ["S", "2a", 0.3452, 0.4447, 0.0697]], "relaxed_in": "r²SCAN+rVV10", "starting_structure": "a measured one from the Crystallography Open Database"}, "ground_state": {"method": "r²SCAN+rVV10", "program": "our DFT code", "energy_above_hull_meV_per_atom": 309, "magnetic_order": "none"}, "notes_on_the_results": {"notes": ["The remaining notes are on the crystal's structure and ground state.", "Its volume ends 7% smaller than in the measured structure from which it began. The calculation leaves out thermal and zero-point expansion."]}, "run_times": {"this_property": ["Our DFT code, r²SCAN+rVV10 single point with Bader charges (28 atoms, 120 k-points): 20 s on 16 vCPUs (AMD EPYC)."]}}